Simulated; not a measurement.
{"formula": "SrTi3(BO3)4", "space_group": "C2", "property": "band gap", "method": {"name": "HSE06, without phonons or spin–orbit coupling", "program": "dft", "known_error": "In our tests on seven magnetic oxides of Ti or V, HSE06's gap was 0.9 to 2.2 eV wider than the measured one."}, "notes": ["Whether the gap is direct is judged in the zone of the magnetic cell, which is twice as large as the crystal's primitive cell and folds its bands.", "HSE06 can hold up moments and open a false gap in a compound that is really a metal, as many with one d electron or a mixed valence are.", "The remaining notes are on the crystal's structure and ground state.", "r²SCAN+U can choose the wrong magnetic order, or give one to a crystal that really has none.", "A U can give moments to a compound with one d electron that really has none, as it does the metal SrVO₃, and VO₂, whose ions really pair.", "With a U, an order of the d orbitals can distort a crystal far more than it really does."], "caution": "The crystal's structure or ground state is in some doubt; see the notes after the results.", "values": {"band_gap_eV": 1.58, "gap_type": "direct", "least_direct_gap_eV": 1.58, "sizes_of_the_largest_moments_within_atomic_spheres_μB": {"Ti": 0.68}}, "structure": {"cell": {"a": 7.695, "b": 9.563, "c": 6.2, "beta": 112.9}, "sites": [["Sr", "2a", 0, 0, 0], ["Ti", "2a", 0, 0.438, 0], ["Ti", "4c", 0.226, 0.7671, 0.5553], ["B", "2b", 0, 0.0463, 0.5], ["B", "2b", 0, 0.4902, 0.5], ["B", "4c", 0.2194, 0.7152, 0.0607], ["O", "2b", 0, 0.6319, 0.5], ["O", "2b", 0, 0.9011, 0.5], ["O", "4c", 0.0602, 0.4176, 0.3464], ["O", "4c", 0.096, 0.1143, 0.3881], ["O", "4c", 0.1761, 0.7917, 0.2141], ["O", "4c", 0.1886, 0.5717, 0.0341], ["O", "4c", 0.1962, 0.2786, 0.0763]], "relaxed_in": "r²SCAN+U (U = 1.4 eV on Ti)", "starting_structure": "a calculated one from the Alexandria database"}, "ground_state": {"method": "r²SCAN+U", "program": "dft", "energy_above_hull_meV_per_atom": 14, "band_gap_eV": 0.76, "magnetic_order": "antiferromagnetic", "kind_of_order_is_decided_in_this_method": false}, "notes_on_the_results": {"notes": ["The remaining notes are on the crystal's structure and ground state.", "The crystal's relaxation began in space group R32 with 20 atoms in the primitive cell, and didn't keep that symmetry.", "Against the structure on which the magnetic orders were first compared, the lowest one's relaxation strains the crystal by up to 1.5% and shifts atoms by up to 0.10 Å."]}, "run_times": {"this_property": ["HSE06 single point with band energies (40 atoms, 18 k-points, bands at 5 k-points, spin-polarised): 3.2 min on 16 vCPUs (AMD EPYC)."]}}